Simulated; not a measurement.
{"formula": "Rb3BP2", "space_group": "C2/c", "property": "lattice thermal conductivity", "of": {"temperature_K": 600}, "method": {"name": "the phonons' Boltzmann equation with three-phonon, four-phonon and isotope scattering, and wave-like tunnelling between branches, on forces from r²SCAN+rVV10", "program": "The DFT code, phono3py 4.13 and FourPhonon 1.3, with our own scripts for the force constants", "known_error": "In our tests near 300 K, some in PBEsol, crystals that were too anharmonic for this method or had imaginary modes came out at 0.3 to 4 times the measured value."}, "notes": ["An element's sites are numbered in the order in which the structure lists them.", "Wavevectors q are in the reciprocal axes of the conventional cell.", "The remaining notes are on the crystal's structure and ground state.", "The gap in r²SCAN+rVV10 is typically 20 to 30% too narrow, by our tests."], "caution": "Some of these results are doubtful; see the notes after them.", "structure": {"cell": {"a": 9.472, "b": 9.154, "c": 9.412, "beta": 110.79}, "sites": [["Rb", "4e", 0, 0.1545, 0.25], ["Rb", "8f", 0.2069, 0.4493, 0.9836], ["B", "4e", 0, 0.7829, 0.25], ["P", "8f", 0.1221, 0.22, 0.6447]], "relaxed_in": "r²SCAN+rVV10", "starting_structure": "a measured one from the Crystallography Open Database"}, "values": {"conductivity_W_per_m_K": null}, "ground_state": {"method": "r²SCAN+rVV10", "program": "dft", "energy_above_hull_meV_per_atom": 0, "magnetic_order": "none"}, "notes_on_the_results": {"notes": ["The conductivity isn't settled, since in displacements as large as thermal motion's at 600 K the cubic forces are 32.4% of the harmonic ones, and we trust force constants of the lattice at rest only up to 30%. The fitted force constants give no imaginary phonon.", "Its phonons' widths are on average 15.1% of their frequencies, counting none as over 100%, where we trust this perturbation theory only up to 8%. Without four-phonon scattering, whose calculated rates are unsure once they are so high, the mean width would be 8.1%. The solution itself came to 0.44 W/(m K), as a mean over directions. That and the figures below may be far off, and count as no values. In our tests, crystals that were too anharmonic mostly came out at 0.4 to 0.9 times their measured conductivities, but CuI at 4 times. The force constants were fitted to the forces in 118 randomly displaced supercells, with Born charges found by perturbation theory with r²SCAN.", "By direction, the solution came to 0.53 W/(m K) along a, 0.33 along b and 0.51 along c, and its principal values are 0.33, 0.40 and 0.58. The lowest lies along b.", "The heat capacity is 1.25 MJ/(m³ K). In displacements as large as classical thermal motion's, the cubic forces are 32% of the harmonic ones. The strongest bonds set that figure, which says little of a loosely held atom. Over all the modes, most of which carry little heat, the phonons' widths are on average 15.1% of their frequencies, and would be 8.1% without four-phonon scattering. Four-phonon collisions make 25% of the scattering of those that carry the heat.", "Half of the heat is carried by phonons below 25 cm⁻¹, and nine tenths below 67, in a spectrum that reaches 1170 and whose widest gap runs from 503 to 1129. Half is carried by free paths of over 8.1 nm, in modes that hold 0.51% of the heat capacity. Half is carried by phonons that are faster than 1.9 km/s, and half by those that live longer than 3.9 ps. These medians follow whichever modes still carry the heat, so more scattering can raise them.", "By frequency, 34% of the heat is carried below 20 cm⁻¹, and from there, in steps of 10 cm⁻¹, the shares are 26, 18, 6, 4, 4, 2, 1 and 1%, with 5% above 100. By branch, counted from the lowest at each wavevector, the first 6 carry 22, 31, 27, 3, 2 and 1%, and the other 30 together 15%.", "These are the 8 modes with the largest shares of the heat on this mesh of 686 wavevectors, each with its number of equivalent wavevectors, its frequency, speed and lifetime, and their joint share: branch 1 at q = (0, 0, 1/7), ×2, 11 cm⁻¹, 2.4 km/s, 27 ps, 3.5%; branch 3 at q = (1/7, 0, −1/7), ×2, 23 cm⁻¹, 3.7 km/s, 9.6 ps, 3.0%; branch 3 at q = (0, 1/7, 0), ×2, 16 cm⁻¹, 3.1 km/s, 13 ps, 2.8%; branch 2 at q = (1/7, 0, 0), ×2, 12 cm⁻¹, 2.3 km/s, 22 ps, 2.5%; branch 3 at q = (0, 0, 1/7), ×2, 18 cm⁻¹, 3.3 km/s, 9.4 ps, 2.2%; branch 3 at q = (0, 1/7, 1/7), ×4, 25 cm⁻¹, 3.3 km/s, 5.2 ps, 2.2%; branch 2 at q = (0, 1/7, 1/7), ×4, 13 cm⁻¹, 2.3 km/s, 11 ps, 2.1%; branch 3 at q = (1/7, 0, 0), ×2, 16 cm⁻¹, 3.0 km/s, 10 ps, 2.1%. The modes nearest Γ also stand for the longer waves that the mesh misses, so their shares, and those of the lowest frequencies, depend on the mesh. The four-phonon rates are sampled at random, so the lifetime and share of a mode that is scattered mostly that way can be far off.", "It would be 21% higher without four-phonon scattering, the same with one isotope of each element, and the same by relaxation times, which treat every collision as resisting the flow. Tunnelling between modes gives 41% of it, or 0.18 W/(m K), which is left out of the shares of the heat above. Our own correction for the longest sound waves, which phono3py's mesh samples poorly, gives 9% of the conductivity. In grains of 100 nm, whose walls scatter every phonon, it is 0.40 W/(m K), or 91% as much. That includes 0.18 W/(m K) of tunnelling, which was calculated again with the walls' scattering added to the modes' widths. Of the heat in those grains, tunnelling aside, half is carried below 28 cm⁻¹ and nine tenths below 71, and the lowest three branches carry 76%. With tunnelling, the conductivity within such a grain is 0.49 W/(m K) along a, 0.30 along b and 0.47 along c. Tunnelling isn't calculated again for the mean values without four-phonon scattering and with one isotope of each element, but is held at 0.18 W/(m K).", "By the fitted force constants, the lowest optical mode at Γ is 49 cm⁻¹, with 94% of its kinetic energy on Rb (54% on Rb2 and 40% on Rb1); and the lowest mode of the waves that double the cell, at q = (0, 0, 1/2), is 33 cm⁻¹, with 82% of its kinetic energy on Rb (47% on Rb2 and 35% on Rb1) and 16% on P. Under 40 cm⁻¹ the fit can be off by tens of cm⁻¹, and can hide a weak instability. A mode can be low because its atoms are heavy, so these shares needn't show which atom is held most loosely.", "At 600 K its phonons are strongly damped. Heat then also shifts their frequencies, which is left out, and can change the value by a third or more.", "A separate calculation of its harmonic spectrum, by frozen waves, found no imaginary mode at its own wavevectors."]}, "run_times": {"this_property": ["Drawing of randomly displaced supercells: 1 s on 4 vCPUs (AMD EPYC).", "r²SCAN+rVV10 single point, 122 runs: from 7 s (48 atoms, 6 k-points) to 25 s (60 atoms, 2×2×2 k-mesh) on 16 vCPUs (AMD EPYC), summing to 29 min.", "r²SCAN DFPT permittivity and Born charges with their ground state (12 atoms, 45 k-points, further k-points of its own for the field's response): 33 s on 16 vCPUs (AMD EPYC).", "phono3py and FourPhonon, phonon Boltzmann transport with three-phonon scattering and randomly sampled four-phonon processes, after a fit of force constants to given forces (12 atoms, 686 three-phonon q-points): 6.5 min on 16 vCPUs (AMD EPYC).", "Together these used 9.5 vCPU-hours."]}}